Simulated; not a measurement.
{"formula": "Ag2HgSnTe2Se2", "space_group": "C2", "property": "electronic permittivity and Born charges", "method": {"name": "HSE06 perturbation theory, with the ions held, on the structure from r²SCAN+rVV10", "program": "dft", "known_error": "In our tests of HSE06 on 19 crystals without moments, the electronic permittivity was typically 2% from the measured one, and at worst 35% too low."}, "notes": ["The structure's stability wasn't tested in HSE06.", "The remaining notes are on the crystal's structure and ground state.", "r²SCAN+rVV10 puts Cu's and Ag's filled d levels too high, so such a compound's gap is typically 0.6 to 1.1 eV too narrow, and can close.", "With spin–orbit coupling a gap in r²SCAN+rVV10 is usually too narrow, so it needn't be nearer the real one than the gap without."], "caution": "Some of these results are doubtful; see the notes after them.", "values": {"electronic_permittivity": null, "refractive_index": null, "principal_refractive_indices": null, "birefringence": null, "reflectance_below_the_gap": null, "electronic_polarisability_Å3_per_formula_unit": null, "electronic_permittivity_tensor": null, "born_charges_e": null}, "structure": {"cell": {"a": 13.912, "b": 6.209, "c": 6.188, "beta": 115.49}, "sites": [["Ag", "4c", 0.248, 0, 0.2865], ["Hg", "2a", 0, 0.5561, 0], ["Sn", "2b", 0, 0.0571, 0.5], ["Te", "4c", 0.1367, 0.7865, 0.861], ["Se", "4c", 0.1193, 0.2726, 0.3583]], "relaxed_in": "r²SCAN+rVV10", "starting_structure": "a calculated one from the Open Quantum Materials Database"}, "ground_state": {"method": "r²SCAN+rVV10", "program": "dft", "energy_above_hull_meV_per_atom": 39, "magnetic_order": "none"}, "notes_on_the_results": {"notes": ["The numbers that follow are only as calculated, and are too unsure to count as results. The response to a field didn't converge with the k-points of our usual mesh, and no finer one was run.", "Electronic permittivity ε∞, with the ions held: 9.08 along b, and from 8.76 to 9.15 in the plane of a and c, with a mean of 9.00. Well below the gap and above the vibrations, the mean gives a refractive index of 3.000, and the birefringence is 0.066.", "Born charges in e, as means over directions: Ag +1.26, Hg +2.96 (principal values +2.39, +3.14 and +3.34), Sn +2.83 (principal values +2.47, +2.96 and +3.08), Te −1.74 (principal values −2.52, −1.65 and −1.06), Se −2.41 (principal values −3.50, −2.17 and −1.56).", "Where the gap without exact exchange is narrow or closed, as it is here, HSE06's electronic permittivity can be far off.", "Spin–orbit coupling closes the gap in r²SCAN+rVV10, so these values, which leave it out, may be far off.", "The remaining notes are on the crystal's structure and ground state.", "The crystal's relaxation moved far from the starting structure."]}, "run_times": {"this_property": ["HSE06 single point (8 atoms, 32 k-points): 21 s on 16 vCPUs (AMD EPYC).", "HSE06 DFPT permittivity and Born charges with their ground state (8 atoms, 32 k-points): 19 min on 16 vCPUs (AMD EPYC).", "Together these used 5.2 vCPU-hours."]}}